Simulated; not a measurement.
{"formula": "Ba2SrUO6", "space_group": "R-3", "property": "electronic permittivity and Born charges", "method": {"name": "HSE06 perturbation theory, with the ions held, on the structure from r²SCAN", "program": "dft", "known_error": "In our tests of HSE06 on 19 crystals without moments, the electronic permittivity was typically 2% from the measured one, and at worst 35% too low, but no tested crystal had Pa or a heavier actinide."}, "notes": ["The indices and the reflectance, at normal incidence, hold well below the gap and above the vibrations, and the polarisability is by Clausius and Mossotti's relation. A single permittivity is a mean over directions, and the single index and the reflectance follow from the mean electronic permittivity. The principal indices are listed lowest first, and the birefringence is their spread.", "Tensors have x along a and y in the plane of a and b, and a Born tensor is that of the atom at its site's listed position, with a row for each direction of the field.", "The structure's stability wasn't tested in HSE06.", "The values leave out spin–orbit coupling.", "The remaining notes are on the crystal's structure and ground state.", "A real form can lie above another if it is made at high pressure or temperature. DFT can also misrank two forms, as r²SCAN puts rutile above anatase, and hcp Co above bcc.", "Where empty 5f levels set the gap, that in r²SCAN can be far narrower than a hybrid functional's, and we haven't tested it against measurement.", "With spin–orbit coupling a gap in r²SCAN is usually too narrow, so it needn't be nearer the real one than the gap without."], "caution": "The crystal's structure or ground state is in some doubt; see the notes after the results.", "values": {"electronic_permittivity": 3.69, "refractive_index": 1.92, "principal_refractive_indices": [1.907, 1.929, 1.929], "birefringence": 0.022, "reflectance_below_the_gap": 0.1, "electronic_polarisability_Å3_per_formula_unit": 19.7, "electronic_permittivity_tensor": [[3.72, 0, 0], [0, 3.72, 0], [0, 0, 3.64]], "born_charges_e": [{"site": "Ba", "mean": 2.68, "tensor": [[2.78, 0.17, 0], [-0.17, 2.78, 0], [0, 0, 2.48]]}, {"site": "Sr", "mean": 2.91, "tensor": [[3.0, -0.27, 0], [0.27, 3.0, 0], [0, 0, 2.74]]}, {"site": "U", "mean": 5.43, "tensor": [[5.39, -0.09, 0], [0.09, 5.39, 0], [0, 0, 5.49]]}, {"site": "O", "mean": -2.28, "tensor": [[-2.16, -0.69, 0.72], [-0.69, -2.49, 0.79], [0.74, 0.82, -2.2]]}]}, "structure": {"cell": {"a": 6.331, "c": 15.067}, "sites": [["Ba", "6c", 0, 0, 0.2539], ["Sr", "3a", 0, 0, 0], ["U", "3b", 0, 0, 0.5], ["O", "18f", 0.0352, 0.4366, 0.246]], "relaxed_in": "r²SCAN", "starting_structure": "a calculated one from the Materials Project"}, "ground_state": {"method": "r²SCAN", "program": "dft", "energy_above_hull_meV_per_atom": 7, "magnetic_order": "none"}, "notes_on_the_results": {"notes": ["The remaining notes are on the crystal's structure and ground state.", "The crystal lies 7 meV per atom above another structure of this formula, one from the Materials Project in space group P2_1/c."]}, "run_times": {"this_property": ["HSE06 single point (10 atoms, 3×3×3 k-mesh): 22 s on 16 vCPUs (Intel Xeon).", "HSE06 DFPT permittivity and Born charges with their ground state (10 atoms, 3×3×3 k-mesh, 4×4×4 k-mesh for the field's response in a reduced basis, 8×8×8 k-mesh for the sum of the electric susceptibility, 2×2×2 k-mesh for the exact exchange in that response): 16 min on 16 vCPUs (Intel Xeon).", "Together these used 4.5 vCPU-hours."]}}